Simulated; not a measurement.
{"formula": "Y2PdGe6", "space_group": "Amm2", "property": "orbital make-up of the electronic states", "method": {"name": "r²SCAN, with Löwdin's projections of the states", "program": "our DFT code", "known_error": "In our tests on 61 crystals, our DFT code and VASP agreed within 0.05 eV on a centre and 1 point on a share nine times in ten, but another choice of orbitals often changes a share by 10 to 60% of itself, and typically moves a centre by 0.1 eV, or by 0.3 for an early metal's d and 0.7 for a metal's p."}, "notes": ["Our DFT code projects the states on free atoms' orbitals, made orthogonal by Löwdin's method, and our own script averages over energy, so counts and shares are approximate.", "A shell's centre is the mean energy of the middle 80% of its filled states, over all its element's atoms, and its marks are the means around their 10% and 90% points. Its count includes its share of the bonds, so a formally empty shell has one too.", "Energies are from the Fermi level, and states are counted down to −12 eV, or −17 for Y 4d, Ge 4s and Ge 4p. A shell may have gaps between its marks, so its centre is a mean and needn't be a level. Weight in a distant band can pull a mark far out, and the centre too.", "Densities of states are of both spins, and are converged to about 5%, except beside narrow peaks and in dips. Those at the Fermi level are averaged over about 0.1 eV, so beside a steep edge they take in its tail.", "The rest of the states lies in shells that aren't named, such as most elements' outer s, or in no orbital, as between the atoms. Most metals' empty p shells aren't projected on, so their neighbours' counts and shares take in part of that weight.", "The d shell of Y is wide enough to take in part of the neighbours' states, so its weight in the filled states and at the Fermi level can be too high."], "caution": "The crystal's structure or ground state is in some doubt; see the notes after the results.", "values": {"filled_shells": {"Y 4d": {"electrons_per_atom": 2.1, "centre_eV": -2.74, "lower_mark_eV": -8.3, "upper_mark_eV": -0.5}, "Pd 4d": {"electrons_per_atom": 9.2, "centre_eV": -4.34, "lower_mark_eV": -6.1, "upper_mark_eV": -2.3}, "Ge 4s": {"electrons_per_atom": 1.4, "centre_eV": -8.72, "lower_mark_eV": -11.5, "upper_mark_eV": -3.7}, "Ge 4p": {"electrons_per_atom": 2.7, "centre_eV": -3.37, "lower_mark_eV": -8.3, "upper_mark_eV": -0.9}}, "states_at_the_fermi_level_per_eV_per_atom": 0.23, "mean_states_per_eV_per_atom_in_ranges_from_the_fermi_level": {"−1.5 to 0 eV": 0.4, "−0.3 to 0 eV": 0.22, "0 to 0.3 eV": 0.28, "0 to 1.5 eV": 0.31}, "shares_at_the_fermi_level_percent": {"Ge 4p": 51, "Y 4d": 32, "Ge 4s": 8, "Pd 4d": 5, "the rest": 4}, "states_at_the_fermi_level_per_eV_per_atom_of_its_element": {"Y 4d": 0.33, "Pd 4d": 0.1, "Ge 4s": 0.027, "Ge 4p": 0.18}}, "structure": {"cell": {"a": 4.091, "b": 4.019, "c": 21.913}, "sites": [["Y", "2a", 0, 0, 0], ["Y", "2a", 0, 0, 0.3364], ["Pd", "2b", 0.5, 0, 0.5577], ["Ge", "2a", 0, 0, 0.6218], ["Ge", "2a", 0, 0, 0.7343], ["Ge", "2b", 0.5, 0, 0.123], ["Ge", "2b", 0.5, 0, 0.2359], ["Ge", "2b", 0.5, 0, 0.4476], ["Ge", "2b", 0.5, 0, 0.8779]], "relaxed_in": "r²SCAN", "starting_structure": "a calculated one from the Materials Project"}, "ground_state": {"method": "r²SCAN", "program": "our DFT code", "energy_above_hull_meV_per_atom": 85, "magnetic_order": "none"}, "notes_on_the_results": {"notes": ["Within 1.5 eV of the Fermi level the density of states, per eV and atom and averaged over about 0.1 eV, is highest (0.55) at the lower end of that range. Within 1.5 eV of the Fermi level it is lowest (0.20) at +0.70 eV.", "The remaining notes are on the crystal's structure and ground state.", "The crystal lies 85 meV per atom above another structure of this formula, one built by analogy with a form of Dy₂PdGe₆, in space group Cmce."]}, "run_times": {"this_property": ["Our DFT code, r²SCAN single point with density of states (9 atoms, 9×9×9 k-mesh, 4,624-point k-mesh for the density of states): 2.2 min on 16 vCPUs (Intel Xeon)."]}}